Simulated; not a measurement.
{"material": "amorphous C₇₀H₃₀ at 2.146 g/cm³", "nominal_atomic_percent": {"C": 70.0, "H": 30.0}, "how_its_cells_were_made": "Learned potentials (NEPs) cooled 6 melts of about 127 atoms (starting temperature 4000 K) at 35 to 140 K/ps, at the stated density. Of several coolings of each, the amorphous one of lowest energy was annealed by the learned potential PET-MAD. The amorphous ones were 5 from NEP89. VASP, in r²SCAN+rVV10 without spin, then relaxed each glass's atoms at 0 K. Springs hindered gas molecules from forming while it was hot. The density is an input. So fast a quench leaves far more dangling bonds than a real film has, and the composition may really crystallise or unmix.", "remarks": ["Some of these results are doubtful; see the notes after them."], "cell": "Number 3 of 5. One cell's values scatter about the glass's.", "atoms_in_the_cell": {"C": 88, "H": 38}, "structure": {"method": "A learned potential's quench, last relaxed in r²SCAN+rVV10 by our DFT code.", "cubic_cell_side_angstrom": 9.463, "positions_angstrom": {"C": [[7.24, 8.81, 0.05], [2.93, 5.02, 5.42], [8.73, 7.12, 4.82], [3.63, 1.03, 5.39], [8.68, 4.08, 8.41], [1.46, 7.74, 3.55], [1.52, 5.25, 3.48], [5.3, 0.68, 0.05], [3.77, 2.38, 5.6], [5.02, 2.55, 3.46], [5.44, 6.59, 7.93], [1.53, 3.14, 4.34], [5.31, 7.03, 6.52], [8.88, 5.51, 8.87], [2.64, 0.22, 6.15], [8.66, 1.29, 7.44], [4.92, 7.89, 8.49], [1.02, 4.47, 1.1], [1.73, 6.55, 0.16], [6.26, 1.26, 1.09], [4.99, 5.26, 0.96], [6.03, 2.71, 1.23], [7.68, 3.62, 7.38], [6.29, 8.65, 2.32], [0.1, 1.88, 8.41], [7.53, 3.08, 8.79], [0.15, 9.46, 1.86], [1.44, 9.39, 8.89], [2.0, 7.69, 7.37], [2.15, 6.56, 3.4], [4.13, 1.26, 9.22], [4.15, 5.2, 3.26], [1.63, 1.84, 2.11], [5.84, 8.94, 9.02], [6.72, 4.75, 7.03], [7.12, 7.94, 1.28], [5.99, 5.4, 8.21], [8.29, 3.62, 4.13], [5.27, 3.25, 2.28], [7.63, 0.79, 0.53], [8.1, 4.95, 4.29], [7.31, 7.59, 4.83], [7.18, 5.6, 3.41], [1.13, 3.38, 0.29], [2.11, 8.97, 3.16], [4.27, 7.68, 3.11], [8.31, 1.75, 2.79], [3.6, 9.04, 3.15], [3.11, 4.46, 6.76], [8.11, 1.69, 8.85], [1.73, 4.53, 4.63], [0.75, 8.55, 7.88], [4.33, 3.16, 4.5], [5.52, 1.14, 3.66], [2.21, 6.46, 8.18], [6.67, 1.33, 4.63], [4.79, 4.59, 2.16], [6.64, 6.79, 3.7], [8.1, 1.34, 4.23], [8.61, 5.76, 5.45], [1.62, 2.99, 2.93], [0.11, 7.81, 4.02], [1.44, 4.32, 2.4], [4.37, 0.32, 4.32], [0.47, 3.31, 8.43], [1.48, 2.11, 0.75], [9.12, 9.33, 6.99], [3.39, 3.12, 6.8], [6.45, 3.51, 0.19], [8.56, 0.82, 1.71], [3.03, 8.38, 6.77], [2.8, 5.24, 7.93], [3.95, 4.5, 4.43], [4.5, 8.25, 7.0], [5.65, 7.64, 3.09], [8.69, 2.51, 5.09], [6.02, 0.5, 2.37], [7.41, 5.89, 6.33], [6.6, 1.72, 6.07], [6.71, 6.99, 6.03], [8.2, 3.09, 2.8], [3.52, 6.52, 3.2], [7.96, 2.35, 6.46], [5.85, 4.76, 0.01], [1.12, 1.18, 9.15], [0.47, 5.72, 0.54], [0.77, 2.26, 5.2], [1.34, 0.46, 2.53]], "H": [[4.04, 7.82, 9.15], [7.92, 8.36, 8.8], [6.81, 5.03, 2.58], [2.94, 4.65, 8.83], [4.94, 9.21, 6.73], [3.49, 0.83, 8.47], [2.25, 8.96, 9.46], [8.27, 8.66, 6.88], [6.65, 7.0, 1.01], [5.95, 4.38, 6.33], [9.45, 6.26, 1.36], [0.15, 7.83, 8.43], [9.21, 6.07, 7.99], [4.51, 6.22, 0.81], [8.6, 0.43, 4.52], [0.92, 1.24, 4.9], [3.87, 0.15, 2.25], [2.16, 0.85, 6.89], [0.04, 5.31, 5.89], [4.87, 8.96, 4.84], [3.82, 2.18, 0.23], [7.15, 8.66, 4.69], [2.54, 6.19, 0.79], [0.21, 8.52, 1.34], [9.09, 8.7, 3.67], [8.08, 7.67, 1.73], [1.06, 2.38, 6.24], [7.95, 5.97, 9.19], [1.57, 7.56, 0.49], [6.41, 0.84, 6.72], [3.38, 2.61, 7.75], [5.78, 2.39, 6.31], [8.28, 3.72, 1.93], [2.91, 6.11, 5.45], [1.86, 9.43, 5.43], [0.07, 9.44, 6.0], [1.11, 3.6, 7.59], [4.73, 6.35, 5.89]]}}, "density": {"method": "It's an input.", "g_per_cm3": 2.15}, "pressure": {"method": "The static pressure at that density, in r²SCAN+rVV10 by our DFT code.", "known_error": "It was within 1.5 GPa of VASP's in 19 films. It depends on the quench, and isn't a prediction of a deposited film's stress.", "gpa": 8.3}, "thermal_conductivity": {"method": "Calculated by the harmonic theory of Allen and Feldman, in r²SCAN+rVV10 without spin, by our plane-wave PAW DFT code. That relaxed the cell's atoms again at its volume, to 0.003 eV/Å, and found its force constants by perturbation theory, at 500 eV and the k-point (¼, ¼, ¼). They were interpolated to 4×4×4 wavevectors. The long-ranged forces of the Born charges are left out in this cell, where the filled and empty levels at that k-point, which may be a defect's, lie within 0.5 eV, and the levels there are smeared by 0.05 eV. A mode's diffusivity sums its couplings to the others by the heat flux, and we gave that sum's delta function a Gaussian's standard deviation of 2.7 meV, which is four spacings of the lower half of the modes. The modes have Bose–Einstein statistics, and the structure is frozen at every temperature. Anharmonicity, the long free paths of sound waves, any electrons' heat and a film's interfaces are left out.", "known_error": "It failed its check, and can read far too low. For 17 films of silicon nitride, silicon and carbon at room temperature, it gave a median 0.7 of the measured value, and 0.4 to 1.0 for eight in ten. It told them apart no better than one constant does. Hydrogenated silicon came out at a third of the measured value, and a bulk diamond-like carbon at under a tenth. Three carbon films read 0.8 to 1.5 at room temperature, and 0.4 to 0.9 at 100 K.", "cautions": ["Some of these results are doubtful; see the notes after them."], "at_300_k_w_per_m_k": 1.23, "along_x_y_and_z_at_300_k_w_per_m_k": [1.03, 1.53, 1.15], "by_temperature_w_per_m_k": {"100 K": 0.37, "150 K": 0.624, "200 K": 0.857, "250 K": 1.06, "300 K": 1.23, "400 K": 1.5, "500 K": 1.68, "600 K": 1.8}, "notes_on_the_results": {"cautions": ["In this cell, halving or doubling the Gaussian changes the value at 100 K by 19%."]}}, "notes_on_the_results": {"remarks": ["1 of the 6 melts ended with crystallites or stacked layers, and is left out."]}, "run_times": ["r²SCAN+rVV10 relaxation, perturbation theory and Allen–Feldman sums in our DFT code (126 atoms): 486 s on 16 vCPUs (AMD EPYC)."]}